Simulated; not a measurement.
{"formula": "C10H14ClMnN5O5", "space_group": "P-1", "property": "altermagnetism and spin splitting", "method": {"name": "r²SCAN+rVV10", "program": "dft", "known_error": "Its classing of a given order agreed with a second analysis for all 137 antiferromagnets in our tests, so it is as sure as the calculated order and structure."}, "notes": ["The remaining notes are on the crystal's structure and ground state.", "r²SCAN makes azides too stable beside N₂. So an azide can seem stable though the real one would release energy by giving off N₂.", "Without a U, the gap in r²SCAN+rVV10 of a compound with moments on an open d shell can be several times too narrow.", "r²SCAN+rVV10 can choose the wrong magnetic order, or give one to a crystal that really has none."], "values": {"is_altermagnet": false, "largest_spin_moment_within_a_sphere_μB": 4.14}, "structure": {"cell": {"a": 6.757, "b": 10.376, "c": 10.858, "alpha": 67.37, "beta": 76.31, "gamma": 83.92}, "sites": [["Mn", "2i", 0.1996, 0.2726, 0.9079], ["C", "2i", 0.2301, 0.7974, 0.3093], ["C", "2i", 0.2348, 0.9027, 0.356], ["C", "2i", 0.2413, 0.1237, 0.4656], ["C", "2i", 0.2461, 0.8718, 0.4918], ["C", "2i", 0.2499, 0.2239, 0.5181], ["C", "2i", 0.2477, 0.6272, 0.5252], ["C", "2i", 0.2522, 0.981, 0.5453], ["C", "2i", 0.2527, 0.7299, 0.5751], ["C", "2i", 0.2744, 0.9471, 0.6792], ["C", "2i", 0.2866, 0.0498, 0.7273], ["O", "2i", 0.0635, 0.587, 0.1411], ["O", "2i", 0.2351, 0.5619, 0.3473], ["O", "2i", 0.2854, 0.284, 0.6949], ["O", "2i", 0.3887, 0.6557, 0.9041], ["O", "2i", 0.3996, 0.4452, 0.8207], ["N", "1a", 0, 0, 0], ["N", "1d", 0.5, 0, 0], ["N", "2i", 0.0286, 0.8789, 0.0456], ["N", "2i", 0.2359, 0.6618, 0.3936], ["N", "2i", 0.2724, 0.1867, 0.6484], ["N", "2i", 0.4255, 0.1115, 0.9805], ["H", "2i", 0.0663, 0.4905, 0.1451], ["H", "2i", 0.1153, 0.5832, 0.2204], ["H", "2i", 0.2194, 0.8147, 0.2063], ["H", "2i", 0.2281, 1.0091, 0.2837], ["H", "2i", 0.2237, 0.161, 0.3608], ["H", "2i", 0.241, 0.3355, 0.4621], ["H", "2i", 0.2537, 0.5163, 0.5845], ["H", "2i", 0.2608, 0.6959, 0.6812], ["H", "2i", 0.2876, 0.8407, 0.7495], ["H", "2i", 0.2853, 0.6467, 0.9867], ["H", "2i", 0.3114, 0.0286, 0.8276], ["H", "2i", 0.401, 0.5185, 0.8581], ["H", "2i", 0.4681, 0.5555, 0.241], ["H", "2i", 0.5174, 0.6741, 0.9191], ["Cl", "2i", 0.1281, 0.2937, 0.1357]], "relaxed_in": "r²SCAN+rVV10", "starting_structure": "a measured one from the Crystallography Open Database"}, "ground_state": {"method": "r²SCAN+rVV10", "program": "dft", "energy_above_hull_meV_per_atom": 310, "magnetic_order": "antiferromagnetic"}, "notes_on_the_results": {"notes": ["In the calculated order, spins are opposed in all of the Mn–Mn pairs at 5.94 Å and in all at 5.96 Å. The real crystal's pattern can be another.", "It isn't an altermagnet, since an inversion takes one spin's atoms to the other's, which makes the two spins' bands the same at every k-point. None of the orders that were searched is one.", "The remaining notes are on the crystal's structure and ground state.", "Its volume ends 6% smaller than in the measured structure from which it began. The calculation leaves out thermal and zero-point expansion."]}}